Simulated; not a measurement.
{"formula": "C24H24Cu2N6O12", "space_group": "P-1", "property": "band gap", "method": {"name": "HSE06, without phonons or spin–orbit coupling", "program": "dft", "known_error": "In our tests on nine magnetic oxides of copper, HSE06's gap was always wider than the measured one, by 1.4 eV on average."}, "notes": ["Excitations within a partly filled d shell can absorb light far below this gap.", "Coordinates of k are in the reciprocal axes of the conventional cell.", "The remaining notes are on the crystal's structure and ground state.", "r²SCAN+rVV10 can choose the wrong magnetic order, or give one to a crystal that really has none."], "structure": {"cell": {"a": 6.805, "b": 9.641, "c": 10.166, "alpha": 72.27, "beta": 76, "gamma": 76.29}, "sites": [["N", "2i", 0.0012, 0.2411, 0.2649], ["N", "2i", 0.439, 0.3448, 0.3317], ["N", "2i", 0.5, 0.3848, 0.7904], ["H", "2i", 0.0133, 0.9992, 0.8471], ["H", "2i", 0.1106, 0.2203, 0.6975], ["H", "2i", 0.1562, 0.4803, 0.6008], ["H", "2i", 0.2108, 0.0282, 0.9118], ["H", "2i", 0.1871, 0.6956, 0.4986], ["H", "2i", 0.2145, 0.3879, 0.0833], ["H", "2i", 0.1764, 0.5634, 0.0791], ["H", "2i", 0.2261, 0.9494, 0.3575], ["H", "2i", 0.2724, 0.0404, 0.5506], ["H", "2i", 0.3639, 0.2385, 0.963], ["H", "2i", 0.4574, 0.9846, 0.1234], ["H", "2i", 0.4934, 0.1323, 0.3155], ["Cu", "2i", 0.3967, 0.5697, 0.8527], ["C", "2i", 0.078, 0.9728, 0.9424], ["C", "2i", 0.1534, 0.8073, 0.9784], ["C", "2i", 0.2016, 0.2543, 0.5937], ["C", "2i", 0.2263, 0.4009, 0.5397], ["C", "2i", 0.2804, 0.7136, 0.3945], ["C", "2i", 0.2943, 0.1545, 0.5134], ["C", "2i", 0.3071, 0.8555, 0.3171], ["C", "2i", 0.3449, 0.4434, 0.4068], ["C", "2i", 0.3754, 0.5958, 0.3368], ["C", "2i", 0.4144, 0.2039, 0.3831], ["C", "2i", 0.4342, 0.8747, 0.1861], ["C", "2i", 0.4684, 0.2485, 0.8631], ["O", "2i", 0.0587, 0.8632, 0.6393], ["O", "2i", 0.0715, 0.7241, 0.0878], ["O", "2i", 0.0883, 0.6272, 0.7414], ["O", "2i", 0.1553, 0.2169, 0.1709], ["O", "2i", 0.276, 0.4789, 0.0463], ["O", "2i", 0.3024, 0.7646, 0.8865]], "relaxed_in": "r²SCAN+rVV10", "starting_structure": "a measured one from the Crystallography Open Database"}, "values": {"band_gap_eV": 3.88, "gap_type": "indirect", "valence_top_at": "zone-boundary point k = (0.5, 0.5, 0.5)", "conduction_bottom_at": "zone-boundary point k = (0, 0, 0.5)", "least_direct_gap_eV": 3.93, "least_direct_gap_at": "zone-boundary point k = (0.5, 0.5, 0)", "sizes_of_the_largest_moments_within_atomic_spheres_μB": {"Cu": 0.75}}, "ground_state": {"method": "r²SCAN+rVV10", "program": "dft", "energy_above_hull_meV_per_atom": 309, "band_gap_eV": 1.95, "magnetic_order": "antiferromagnetic"}, "notes_on_the_results": {"notes": ["The remaining notes are on the crystal's structure and ground state.", "Its volume ends 7% smaller than in the measured structure from which it began. The calculation leaves out thermal and zero-point expansion."]}, "run_times": {"this_property": ["HSE06 single point with band energies (68 atoms, 12 k-points, bands at 6 k-points, spin-polarised): 88 s on 32 vCPUs (Intel Xeon)."]}}